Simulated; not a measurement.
{"formula": "Zn2SeS", "space_group": "P-4m2", "property": "shifts of the vibrations at Γ with pressure", "method": {"name": "harmonic modes at Γ, from force constants by perturbation theory in r²SCAN, in cells with 2% less and more volume, with the shape and atoms relaxed", "program": "The DFT code, with our own scripts for the modes and their slopes", "known_error": "In our tests on 14 insulators without moments, half of 62 measured slopes, all under 10 cm⁻¹ per GPa, were met within 0.4, and nine in ten within 1.1."}, "notes": ["A Grüneisen parameter is −d ln ν/d ln V, and a slope is that times the frequency over the bulk modulus, both at zero pressure and 0 K.", "In our tests, two codes' Grüneisen parameters differed by up to 0.15 for lines above 170 cm⁻¹, and mostly by up to 0.4 for those from 90 to 150, and none under 90 was compared. For a line near 90 cm⁻¹ that pressure softens fast, they were −5.9 and −4.4.", "Polar modes are taken at their transverse frequencies.", "The remaining notes are on the crystal's structure and ground state.", "The gap in r²SCAN is typically 20 to 30% too narrow, by our tests."], "values": {"highest_mode_slope_cm-1_per_GPa": 5.7, "highest_mode_gruneisen_parameter": 1.43, "least_gruneisen_parameter_of_modes_from_50_cm-1": -0.8, "modes": [{"frequency_cm-1": 82, "symmetry": "E", "allowed_in": "Raman and infrared", "gruneisen_parameter": -0.8, "slope_cm-1_per_GPa": -1.0, "kinetic_energy_and_motion": "Zn 75%, Se 15%"}, {"frequency_cm-1": 205, "symmetry": "A1", "allowed_in": "Raman", "gruneisen_parameter": 1.09, "slope_cm-1_per_GPa": 3.1, "kinetic_energy_and_motion": "Zn 100%"}, {"frequency_cm-1": 210, "symmetry": "B2", "allowed_in": "Raman and infrared", "gruneisen_parameter": 1.62, "slope_cm-1_per_GPa": 4.8, "kinetic_energy_and_motion": "Se 63%, Zn 37%; stretches Zn–Se"}, {"frequency_cm-1": 214, "symmetry": "E", "allowed_in": "Raman and infrared", "gruneisen_parameter": 1.71, "slope_cm-1_per_GPa": 5.1, "kinetic_energy_and_motion": "Se 50%, Zn 50%; stretches Zn–Se"}, {"frequency_cm-1": 280, "symmetry": "E", "allowed_in": "Raman and infrared", "gruneisen_parameter": 1.95, "slope_cm-1_per_GPa": 7.7, "kinetic_energy_and_motion": "S 76%, Zn 21%; stretches Zn–S"}, {"frequency_cm-1": 286, "symmetry": "B2", "allowed_in": "Raman and infrared", "gruneisen_parameter": 1.43, "slope_cm-1_per_GPa": 5.7, "kinetic_energy_and_motion": "S 87%; stretches Zn–S"}], "bulk_modulus_GPa": 71, "percent_change_of_axes_for_1_percent_of_volume": {"a": 0.34, "c": 0.33}}, "structure": {"cell": {"a": 3.909, "c": 5.527}, "sites": [["Zn", "2g", 0, 0.5, 0.2629], ["Se", "1a", 0, 0, 0], ["S", "1c", 0.5, 0.5, 0.5]], "relaxed_in": "r²SCAN", "starting_structure": "a calculated one from the Materials Project"}, "ground_state": {"method": "r²SCAN", "program": "dft", "energy_above_hull_meV_per_atom": 10, "magnetic_order": "none"}, "notes_on_the_results": {"notes": ["A separate calculation of its harmonic spectrum, by frozen waves, found no imaginary mode at its own wavevectors."]}, "run_times": {"this_property": ["r²SCAN relaxation in a fixed cell, 5 runs (4 atoms, 490 k-points): from 10 s (1 step) to 14 s (2 steps) on 4 vCPUs (AMD EPYC), summing to 62 s.", "r²SCAN DFPT Γ-point phonons with their ground state, 3 runs (4 atoms, 245 k-points): 15 to 17 s each on 4 vCPUs (AMD EPYC), summing to 48 s.", "Together these used 7.3 vCPU-minutes."]}}